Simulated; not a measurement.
{"material": "amorphous HfO₂", "defect": "Pb in place of Hf", "method": "These results are calculated by density functional theory, in the hybrid HSE06 unless a key names another functional. The film is modelled by 6 periodic cells, with no surface, which were chosen from 12 for a low energy and a wide gap. First the learned potential PET-MAD-S 1.6 quenched them from the melt at about 70 K/ps, with springs to keep hot anions from pairing. r²SCAN then aged each by keeping whichever of over 100 local disturbances lowered it, and r²SCAN+rVV10 relaxed it to zero stress. Plain r²SCAN then relaxed its atoms once more. Each site is a random Hf atom of a cell. The film only relaxes about the defect, and isn't melted or annealed with it, so an impurity that was there during growth may be bonded otherwise. Our plane-wave PAW DFT code relaxed each charge at fixed volume and spin, first in r²SCAN (500 eV) from distorted starts and from the neighbouring charges' structures, and then in HSE06 (450 eV) from the best of those, at Γ. Spin–orbit coupling and zero-point motion are left out. Charged cells have Kumagai and Oba's correction, and vertical levels that of Gake et al., both in our own code, with the film's dielectric constants from perturbation theory in r²SCAN, at Γ in one to three of its cells.", "known_error": "In our tests, mostly on vacancies, H and main-group guests in oxides and nitrides, a site's thermodynamic level in HSE06 moved by 0.05 eV in VASP at the same structures (root mean square), by 0.2 in a cell four times as large, and by 0.2 with 60% more starts, which moved a mean of six sites by 0.1. Most hardly moved, and a few by 1 eV or more. Those starts moved HSE06's vertical levels by 0.4 eV, and formation energies in both HSE06 and r²SCAN by 0.2, apart from two sites in Si₃N₄. Where we compared them, HSE06's gaps of such cells lay from about 1.5 eV under measured ones (SiO₂ and AlN) to about 1 over (Nb₂O₅), so whether a level near an edge is in a real film's gap isn't settled.", "check_against_measurements": "In HSE06, eleven vertical levels in amorphous oxides were 0.9 eV from measured absorption, photoemission and detrapping energies (root mean square), which misses our bar of 0.6, though an absorption also has the attraction that these leave out. The error in a change was 1.2 eV, against 2.1 for predicting none. HSE06's thermodynamic levels in two silicate glasses failed against redox potentials in melts: under 80% of pairs were in order, and changes were worse than predicting none. A melt compensates each charge and these cells don't, and the errors follow the defect's charge, by about 1 eV for each unit.", "definitions": "A level is the Fermi level at which two relaxed charges are equal in energy, whatever barrier lies between them. A vertical level keeps the atoms of its first charge, and has no attraction between electron and hole. Each method's edges are its own highest filled and lowest empty levels of the same cell with nothing added. They can be tail states, and they and the film's own traps can lie on the miscoordinated atoms that a fast quench leaves. U is the level at which a charge gains an electron less that at which it loses one. It is given only at sites where every carrier is on or beside the defect, and the spin on the Pb changes in both steps with no bond between anions made or broken, so its mean needn't be the difference of the mean levels. A carrier counts as spread if under about half of it lies in a sphere of 15 atoms' volume. So small a cell can't hold a shallow, hydrogen-like state. A state with no unpaired electron is spin-restricted. Each method has its own state of each charge, which is the lowest that it found, except that one with a spread carrier has to be 0.7 eV lower to count, and one with a carrier trapped elsewhere 0.5 eV. Charges that weren't tried can be lower, as the film itself can trap further carriers. A bond is any contact within 0.45 Å of the covalent radii's sum that no third atom bridges at over 80°. Formation energies have the Fermi level at the method's own valence edge, and exchange atoms with fcc Pb and hcp Hf. They leave out what the glass itself gained, where undoing the defect shows a gain. If the Pb held all the change, its formal valence would be the charge plus 4. An atom's spin or share is that in its Voronoi cell.", "charges_tried": ["+1", "0", "−1", "−2"], "site": "1 of 6", "place_angstrom": [0.2, 3.37, 9.79], "bonds_of_the_Hf_that_was_there_in_r2scan": "O at 2.08, O at 2.11, O at 2.12, O at 2.13, O at 2.17, O at 2.26, O at 2.38, O at 2.56 Å", "the_host_cells_atoms_by_number_of_bonds_in_r2scan": {"Hf": {"6": 14, "7": 14, "8": 8}, "O": {"2": 1, "3": 41, "4": 29, "5": 1}}, "structure_before_relaxing_made_from_the_r2scan_host": {"lattice_angstrom": [[10.566, 0.143, -0.157], [0.142, 10.863, -0.103], [-0.16, -0.101, 11.085]], "positions_angstrom": {"Hf1": [2.83, 9.88, 4.2], "Hf2": [1.1, 7.46, 5.82], "Hf3": [1.39, 3.92, 6.67], "Hf4": [3.85, 0.9, 6.82], "Hf5": [7.63, 8.93, 0.02], "Hf6": [0.51, 0.97, 2.54], "Hf7": [5.43, 5.91, 0.82], "Hf8": [6.88, 2.79, 9.57], "Hf9": [7.76, 5.95, 9.0], "Hf10": [4.7, 8.28, 9.58], "Hf11": [6.27, 1.46, 5.02], "Hf12": [2.4, 4.17, 1.29], "Hf13": [4.3, 10.54, 1.34], "Hf14": [9.91, 8.02, 3.05], "Hf15": [9.15, 10.54, 5.29], "Hf16": [3.37, 2.3, 9.87], "Hf17": [4.66, 7.24, 6.59], "Hf18": [7.89, 0.35, 2.36], "Hf19": [9.37, 0.56, 10.02], "Hf20": [6.86, 10.21, 8.13], "Hf21": [10.09, 8.23, 8.78], "Hf22": [8.76, 3.55, 6.16], "Hf23": [6.33, 8.5, 3.11], "Hf24": [0.06, 4.59, 3.46], "Hf25": [2.98, 2.38, 4.25], "Hf26": [1.3, 10.69, 7.79], "Hf27": [5.25, 2.62, 1.64], "Hf28": [8.43, 3.65, 1.19], "Hf29": [0.07, 6.25, 0.44], "Hf30": [7.87, 7.48, 5.91], "Hf31": [2.57, 5.91, 9.0], "Hf32": [5.49, 4.24, 6.86], "Hf33": [1.37, 9.25, 11.39], "Hf34": [6.95, 5.21, 3.91], "Hf35": [3.57, 5.76, 3.68], "O36": [3.37, 9.23, 10.92], "O37": [9.57, 8.49, 5.09], "O38": [4.22, 0.54, 4.81], "O39": [8.63, 4.25, 3.15], "O40": [2.27, 2.12, 6.36], "O41": [9.65, 5.28, 9.69], "O42": [1.65, 5.54, 2.61], "O43": [7.63, 1.1, 8.89], "O44": [7.4, 4.0, 7.93], "O45": [3.64, 5.94, 1.58], "O46": [0.39, 12.24, 8.94], "O47": [6.81, 3.52, 5.24], "O48": [5.11, 5.43, 5.17], "O49": [10.19, 3.73, 7.6], "O50": [8.99, 2.66, 10.37], "O51": [10.46, 3.65, 5.08], "O52": [4.62, 2.68, 5.79], "O53": [3.1, 7.26, 5.18], "O54": [4.35, 1.15, 11.2], "O55": [5.33, 8.9, 7.7], "O56": [0.48, 11.11, 0.58], "O57": [2.15, -0.59, 2.12], "O58": [1.9, 2.61, -0.04], "O59": [2.14, 3.74, 8.69], "O60": [1.23, 8.68, 4.12], "O61": [7.28, 10.46, 4.15], "O62": [7.04, 4.73, 10.56], "O63": [3.84, 1.41, 2.5], "O64": [6.16, 7.8, 1.01], "O65": [2.97, 0.69, 8.67], "O66": [1.38, 2.88, 2.81], "O67": [6.01, 9.84, 10.01], "O68": [10.43, 4.32, 0.96], "O69": [8.49, 10.78, 0.35], "O70": [8.93, 7.05, 7.67], "O71": [0.64, 8.7, 7.35], "O72": [0.51, 8.13, 1.46], "O73": [8.61, 9.6, 9.19], "O74": [5.5, 6.5, 3.01], "O75": [8.98, 7.48, 10.52], "O76": [10.68, 6.4, 4.44], "O77": [6.57, 1.85, 3.04], "O78": [4.28, 3.85, 0.23], "O79": [2.4, 4.37, 4.91], "O80": [1.57, 5.08, 10.73], "O81": [3.95, 5.31, 7.51], "O82": [3.97, 3.81, 2.96], "O83": [7.83, 7.12, 3.82], "O84": [8.25, 5.44, 5.61], "O85": [5.99, 8.08, 5.23], "O86": [9.84, 10.76, 3.3], "O87": [0.06, 11.17, 6.43], "O88": [6.11, -0.6, 1.78], "O89": [9.62, 6.34, 2.04], "O90": [6.39, 6.3, 7.3], "O91": [4.21, 6.37, 10.19], "O92": [3.28, 7.69, 8.19], "O93": [6.61, 7.43, 9.67], "O94": [6.91, 2.36, 0.45], "O95": [5.85, 0.65, 6.95], "O96": [9.22, 1.97, 2.02], "O97": [1.09, 7.4, 10.07], "O98": [8.2, 1.56, 5.74], "O99": [6.47, 4.42, 1.95], "O100": [8.0, 9.49, 6.66], "O101": [0.52, 9.84, 9.56], "O102": [8.29, 8.94, 2.13], "O103": [1.32, 5.94, 7.26], "O104": [1.69, 0.76, 4.18], "O105": [2.78, 10.13, 6.31], "O106": [4.37, 9.18, 3.05], "O107": [5.03, 2.86, 8.65], "Pb108": [0.2, 3.37, 9.79]}}, "gap_in_hse06_ev": 5.63, "gap_in_r2scan_ev": 4.49, "levels": [{"charges": "+1/0", "above_valence_edge_in_hse06_ev": 0.72, "below_conduction_edge_in_hse06_ev": 4.91, "above_valence_edge_in_r2scan_ev": 0.05, "notes_on_hse06": ["Here the spin changes on the atoms beside the Pb, and hardly on the Pb itself."]}, {"charges": "0/−1", "above_valence_edge_in_hse06_ev": 3.0, "below_conduction_edge_in_hse06_ev": 2.64, "above_valence_edge_in_r2scan_ev": 2.16}, {"charges": "−1/−2", "above_valence_edge_in_hse06_ev": 2.46, "below_conduction_edge_in_hse06_ev": 3.18, "above_valence_edge_in_r2scan_ev": 1.76}, {"charges": "0/−2", "above_valence_edge_in_hse06_ev": 2.73, "below_conduction_edge_in_hse06_ev": 2.91, "above_valence_edge_in_r2scan_ev": 1.96}], "vertical_levels": [{"from_charge": "+1", "to_charge": "0", "above_valence_edge_in_hse06_ev": 2.12, "below_conduction_edge_in_hse06_ev": 3.52}, {"from_charge": "0", "to_charge": "−1", "above_valence_edge_in_hse06_ev": 4.42, "below_conduction_edge_in_hse06_ev": 1.21}, {"from_charge": "−1", "to_charge": "0", "above_valence_edge_in_hse06_ev": 1.61, "below_conduction_edge_in_hse06_ev": 4.02}, {"from_charge": "−1", "to_charge": "−2", "above_valence_edge_in_hse06_ev": 3.52, "below_conduction_edge_in_hse06_ev": 2.11}, {"from_charge": "−2", "to_charge": "−1", "above_valence_edge_in_hse06_ev": 1.52, "below_conduction_edge_in_hse06_ev": 4.12}], "u_by_charge_in_hse06_ev": {"−1": -0.54}, "states_in_hse06": [{"charge": "+1", "unpaired_electrons": 1, "carriers": "on or beside the defect", "lowest_of_the_charges_tried_at_fermi_levels": "below 0.72 eV", "formation_energy_in_r2scan_ev": 8.9, "correction_included_in_hse06_ev": 0.02, "bonds_of_the_added_Pb": "O at 2.09, O at 2.16, O at 2.16, O at 2.17, O at 2.30, O at 2.31, O at 2.41, O at 2.56 Å", "atoms_with_most_spin": [{"atom": "O46", "spin": 0.84, "from_the_added_atom_angstrom": 2.3, "bonds": "Hf at 2.21, Hf at 2.25, Pb at 2.31 Å"}], "other_minima": [{"uncorrected_energy_over_this_in_hse06_ev": -0.4, "unpaired_electrons": 1, "carriers": "some trapped elsewhere in the film"}, {"uncorrected_energy_over_this_in_hse06_ev": 0.4, "unpaired_electrons": 1}], "unpaired_electrons_tried_in_either_method": [1], "starts": {"HSE06": 4, "r²SCAN": 14}, "largest_force_ev_per_angstrom": 0.026, "relaxed_positions_of_atoms_that_moved_over_0.15_angstrom": {"Hf26": [1.37, 10.53, 7.71], "O49": [10.2, 3.55, 7.57]}}, {"charge": "0", "unpaired_electrons": 0, "lowest_of_the_charges_tried_at_fermi_levels": "above 0.72 eV and below 2.73 eV", "formation_energy_in_r2scan_ev": 8.95, "bonds_of_the_added_Pb": "O at 2.11, O at 2.15, O at 2.16, O at 2.17, O at 2.19, O at 2.29 Å", "unpaired_electrons_tried_in_either_method": [0], "starts": {"HSE06": 1, "r²SCAN": 8}, "largest_force_ev_per_angstrom": 0.032}, {"charge": "−1", "unpaired_electrons": 1, "carriers": "on or beside the defect", "formation_energy_in_r2scan_ev": 11.11, "correction_included_in_hse06_ev": 0.16, "bonds_of_the_added_Pb": "O at 2.21, O at 2.24, O at 2.25, O at 2.35, O at 2.41, O at 2.55 Å", "atoms_with_most_spin": [{"atom": "Pb108", "spin": 0.34}, {"atom": "O50", "spin": 0.13, "from_the_added_atom_angstrom": 2.2, "bonds": "Hf at 2.19, Hf at 2.19, Hf at 2.19, Pb at 2.21 Å"}], "unpaired_electrons_tried_in_either_method": [1], "starts": {"HSE06": 1, "r²SCAN": 15}, "largest_force_ev_per_angstrom": 0.013, "relaxed_positions_of_atoms_that_moved_over_0.15_angstrom": {"Hf9": [7.73, 5.86, 8.87], "Hf21": [10.08, 8.04, 8.91], "Hf29": [0.21, 6.32, 0.57], "O41": [9.62, 5.91, 9.7], "O46": [0.32, 12.09, 8.86], "O49": [10.15, 3.83, 7.47], "O50": [8.91, 2.55, 10.43], "O58": [2.01, 2.53, 0.05], "O62": [7.16, 4.65, 10.51], "O72": [0.85, 8.02, 1.69], "O75": [9.42, 8.04, 10.92], "O93": [6.81, 7.36, 9.74], "O97": [1.26, 7.39, 10.12]}}, {"charge": "−2", "unpaired_electrons": 0, "carriers": "on or beside the defect", "lowest_of_the_charges_tried_at_fermi_levels": "above 2.73 eV", "formation_energy_in_r2scan_ev": 12.87, "correction_included_in_hse06_ev": 0.48, "bonds_of_the_added_Pb": "O at 2.30, O at 2.34, O at 2.37, O at 2.49, O at 2.55 Å", "unpaired_electrons_tried_in_either_method": [0, 2], "starts": {"HSE06": 1, "r²SCAN": 19}, "largest_force_ev_per_angstrom": 0.015, "relaxed_positions_of_atoms_that_moved_over_0.15_angstrom": {"Hf9": [7.75, 5.87, 8.85], "Hf21": [10.09, 8.06, 8.91], "Hf22": [8.8, 3.56, 5.95], "Hf29": [0.23, 6.34, 0.57], "O41": [9.58, 6.05, 9.73], "O46": [0.25, 12.05, 8.76], "O49": [10.12, 3.89, 7.35], "O50": [8.85, 2.46, 10.5], "O51": [10.53, 3.61, 4.94], "O58": [2.07, 2.52, 0.1], "O59": [2.35, 3.76, 8.61], "O62": [7.23, 4.64, 10.5], "O68": [10.31, 4.41, 1.02], "O72": [0.91, 8.0, 1.73], "O75": [9.52, 8.17, 10.97], "O80": [1.7, 5.15, 10.84], "O87": [0.16, 11.01, 6.32], "O93": [6.84, 7.36, 9.74], "O97": [1.27, 7.39, 10.11]}}]}